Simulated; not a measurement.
{"film": "amorphous In–Ga–Sn–Zn oxide (In:Ga:Sn:Zn = 2:1:1:2)", "defect": "a proton", "series": "Protons in whole cells of amorphous oxides, from film to film", "method": "Plane-wave PAW DFT in our DFT code, at the one k-point (¼, ¼, ¼) and at the film's own fixed lattice. r²SCAN found the structures, with the middle of a smooth cutoff at 330 eV in the searches and then at 540 eV. HSE06, DD-PBE0 and HISS are single points at those structures, at 510 eV. DD-PBE0 has 1/ε∞ = 0.259 of exact exchange, by the film's calculated ε∞, and HISS is a double range-separated hybrid. An even number of electrons was relaxed without spin, and then tested for a lower magnetic state in r²SCAN, but not in the hybrids. \"HSE06, relaxed\" has each structure converged again in HSE06. The search alone was at the k-point (½, ½, ½). A site is named by the metals about its O in the perfect film. The proton was relaxed from three starts on every O, and from more on the lower ones, with no anneal of the film. The hydride was relaxed in holes throughout the cell, and again about the lowest. A minimum or a hop wasn't kept if its atoms that move over 0.5 Å are 20 or more, and form a chain across the cell, and so join their own images. A glass can relax for good when it's disturbed. So at low or limiting minima the defect was undone and the film relaxed, and any gain of over 0.05 eV was added back there, and at each minimum that is nearer to that film than to the first. That test can miss a gain, so a low site may still owe some of its depth to one. It can also find a gain that a form hadn't taken, which puts that form too high. At −1, H was also searched throughout the cell as a hydroxyl beside two electrons that metals trap, mostly by drawing two metals together as the O between them made way, or by making room for a lone pair on any Sn, Sb or Ge. That search was at (¼, ¼, ¼), and passed over any form whose undoing left the glass itself lower. Each such form has its own correction for images. It had no hops, so how fast it arises is unknown. The table's energies are r²SCAN single points at 540 eV on the search's structures. An O's lowest minimum may also be one that the search for hops came upon, and the low sites were searched hardest. The cell's lowest were relaxed again at 540 eV. A formation energy has the Fermi level at the same method's conduction edge, with the atoms at rest, counts O from ½O₂ and H from ½H₂, and has Kumagai and Oba's correction for a charge's images, as the mean over the cell's converged structures at that charge. The level is the Fermi level at which the lowest forms that were found at the two charges tie, wherever they lie in the cell. It's counted from that edge, so one in the gap is negative. Lengths, charges and harmonic wavenumbers are r²SCAN's. A metal counts as bonded to O and to H within 2.65 and 2.45 Å for In, 2.35 and 2.2 Å for Ga, 2.6 and 2.35 Å for Sn and 2.5 and 2.25 Å for Zn. A bond to O is broken or made if it passes that by 0.15 Å on both sides.", "film's_making": "The film is modelled by 6 cubic and periodic cells of 145 atoms, with no surface and no hydrogen of their own. They're fully oxidised (In at +3, Ga at +3, Sn at +4, Zn at +2), so no cation dopes them, and they have no carriers. A learned potential cooled each from a melt, at 30 K/ps from 1,900 to 700 K, at no pressure. Its cations began mixed at random, and cells so small can't show whether they would separate. 1 more of this film's cells was dropped for beginning to crystallise. r²SCAN relaxed the cells to zero pressure, though a cube keeps a shear stress, mostly of 1 to 2 GPa, and aged them: it put a vacancy (neutral, and +2) or a proton at each O, or a hydride beside each metal atom, relaxed, undid that and relaxed again, and kept forms that were over 0.04 eV lower with no O–O or metal–metal bond. A wider search can still find lower ones. A sputtered or ALD film isn't made so, and its structure may differ.", "known_errors": "The following tests are of the same methods in amorphous In–Ga–Zn oxides, and not in this film. In six cells of different compositions, r²SCAN's search for the proton went on with more starts at every O and about 70% more hops, which lowered the lowest site in one, by 0.06 eV. An anneal by a learned potential, of 32 ps at up to 900 K, then led to a deeper site in two, by 0.12 and 0.18 eV (9 and 15% of the long-range barrier), or in all six, by up to 0.5, if changes that span the cell count. None of those cells was of lowered density. Some of a site's depth in a hybrid may be a gain of the film's that r²SCAN lacks. The remaining tests were of defects at single sites in such films. Forms in five compositions were relaxed again in cells eight times as large, in r²SCAN at the lower cutoff and with no new search. Some bare vacancies then gave their electrons to the band, and fell by 0.4 to 1.5 eV (30% of r²SCAN's gap or more), so the small cell can hold forms that a film wouldn't. They were all three neutral ones whose filled level lay within 0.3 eV of the conduction edge, three of 13 from there to 0.7, and seven of nine at +1 within 0.6, but none of 13 deeper forms. With electrons kept at the defect, 39 levels moved by 0.05 eV (root mean square; 4% of that gap), and 81 formation energies by 0.06, but 20 others, in which more than five atoms move over 0.5 Å, by 0.18 (15%). At the same structures, 16 r²SCAN levels differed in VASP by 0.04 eV, and 40 formation energies by 0.07 (root mean squares; 3 and 5% of the gap). From each method's conduction edge, 29 levels lay on average 0.57 eV higher in r²SCAN than in the RPA with G₀W₀'s edge, and 0.40 higher in HSE06 (19 and 14% of G₀W₀'s gap). DD-PBE0's and HISS's differed from the RPA's by 2 and 5% of it (root mean squares), though their gaps are 17% wider. Those tests were made before the hydroxyl was searched at −1. With about twice the starts its energy stayed within 0.05 eV at 17 of 24 sites, fell at six, by up to 0.3 eV (about 25% of r²SCAN's gap), and rose at one, by 0.4. A site then also starts from the whole cell's other minima, which lowered about one in eight, by a median of 0.3 eV and up to 1.2. Others may be missed by as much. In cells eight times as large, 20 forms with two electrons trapped beside one H were relaxed again too. Five of the nine whose filled level lay over r²SCAN's conduction edge or within 0.3 eV of it gave them to the band, but none of 11 deeper ones. With their electrons kept, their levels moved by 0.05 eV (root mean square; 3% of r²SCAN's gap). With the hydroxyl, 13 r²SCAN levels differed in VASP by 0.02 eV (2% of the gap), and 11 lay on average 0.57 eV over the RPA's, HSE06's 0.36 over, DD-PBE0's 0.04 under and HISS's 0.06 over (19, 12, 1 and 2% of G₀W₀'s gap). The correction for images puts its whole charge at the H, which by a model of two point charges lowers its level by about 0.02 eV.", "lab_check": "Nothing that this method gives for defects in this film has been checked against measurements. Against six measured amorphous oxides with Sn or Mg, HSE06's gaps were on average 31% too narrow, and HISS's and DD-PBE0's 12 and 15% off (root mean squares). What follows is of the same method in oxides of In, Ga and Zn alone. We found no measured thermodynamic level or formation energy of this defect in an amorphous film, so those and their trends with composition are unchecked. r²SCAN and HSE06 make H a shallow donor in crystalline ZnO, In₂O₃ and β-Ga₂O₃, as H or muonium is observed to be, while DD-PBE0 and HISS put its (+1/−1) level 0.3 eV under β-Ga₂O₃'s conduction edge. In dense amorphous InGaZnO₄ each method makes the lowest H⁺ stabler than the lowest H⁻ up to the conduction edge, in all eight cells, and in HSE06 no neutral atom was stable at any of 58 sites, as measured carriers and muons imply. A hydroxyl beside two trapped electrons, which was searched after that check, is stabler than the cell's lowest H⁺ at the edge in one of them in DD-PBE0 and HISS, and in none in r²SCAN or HSE06. With no bar set, H⁻'s filled level there (at the 50 or so sites where it stood out from the valence band) was on average 27% shallower in HSE06 than a measured state that grows with H but may be OH's, and 3 to 6% deeper in HISS and DD-PBE0. Five of hydrogen's harmonic wavenumbers in crystalline ZnO and In₂O₃ were 5.3% from measured ones in r²SCAN (root mean square, with the stretches' anharmonicity taken out), which just misses our bar of 5%. HSE06's gap of amorphous InGaZnO₄ is 21% under measured ones, and DD-PBE0's and HISS's are 8 to 9% over.", "cell": {"name": "cell 2", "atoms": "In20 Ga10 Sn10 Zn20 O85", "side_Å": 12.06, "film's_density_g/cm³": 6.36, "defects_per_cm³": "6e+20"}, "table_in_r²SCAN": {"columns": "the O and its metals; and at its lowest minimum, H's distances to that O and to the next in Å, the furthest move of an atom of the film in Å, and the energy. Energies are in eV, over the table's lowest.", "rows": ["60 InSnZn 0.974 2.22 0.8 0.31", "61 In2Zn3 1.003 1.56 0.8 0.24", "62 InGaSnZn 1.031 1.59 0.8 1.37", "63 SnZn3 0.987 1.63 0.4 0.65", "64 In2Sn 1.004 1.67 0.5 0.80", "65 In3Ga 0.986 1.71 0.7 0.66", "66 InZn3 0.990 1.68 0.9 0.43", "67 InZn3 0.968 2.44 0.8 0.38", "68 InGaSnZn 0.988 1.62 0.5 1.22", "69 InSn2Zn 0.992 1.68 0.9 0.90", "70 Ga2Zn 0.973 2.29 0.5 1.13", "71 InGaSn 0.993 1.80 0.2 0.91", "72 GaSnZn 1.046 1.55 1.4 0.95", "73 InZn3 0.995 1.67 0.9 0.17", "74 InGaZn2 0.975 1.87 1.1 0.94", "75 Sn3Zn 0.981 2.05 0.6 1.39", "77 In2Zn2 0.969 2.35 0.7 0.88", "78 InGaZn 1.013 1.51 0.4 0.73", "79 In3Zn2 1.004 1.67 0.5 1.00", "80 Ga2Sn 1.029 1.61 0.8 0.98", "81 InGaSnZn 0.979 2.16 1.7 0.50", "82 In3Sn 1.033 1.56 0.9 0.88", "83 InSnZn2 1.000 1.75 0.7 0.88", "84 In2Sn 0.967 2.46 0.2 0.82", "86 In2Ga 0.991 1.68 0.3 1.43", "87 Ga2SnZn 0.984 1.95 0.5 1.24", "88 GaSnZn 1.035 1.52 0.6 0.88", "89 InGaZn2 1.006 1.65 0.7 0.77", "90 InGaSn 0.978 2.12 0.4 0.59", "91 InSnZn 1.031 1.53 0.4 0.49", "92 In3Ga 0.976 1.97 2.0 0.77", "93 In2Ga 0.972 2.42 0.3 1.07", "94 InGa2Zn 0.972 2.21 0.5 0.69", "95 In2SnZn 0.996 1.65 0.4 0.95", "96 InSn2Zn 1.003 1.76 0.6 1.50", "97 GaSn2Zn 0.981 1.88 0.6 1.55", "98 InGaZn 1.002 1.82 1.1 0.90", "100 In2SnZn 0.979 2.05 1.5 0.47", "101 In2Sn 0.998 1.65 0.3 1.02", "102 GaSnZn 0.997 1.77 0.5 0.80", "103 In2Sn 0.980 2.06 0.3 0.71", "106 Ga2SnZn 0.981 1.80 0.9 1.38", "107 In2SnZn 0.986 1.83 1.4 0.99", "108 In2SnZn 0.994 1.89 1.4 0.71", "109 InGaSnZn 1.022 1.50 1.3 0.54", "110 In3Zn 1.017 1.55 0.7 0.78", "111 InGaZn2 1.007 1.57 0.4 1.00", "112 InSnZn2 1.019 1.56 0.5 1.30", "113 GaSnZn2 1.000 1.61 0.8 0.83", "114 InZn3 0.975 1.95 0.7 0.00", "115 InSn2 0.997 1.72 1.0 0.65", "116 InGaSnZn 1.022 1.50 0.5 0.71", "117 In3Sn 0.984 1.86 0.7 0.90", "118 In2Zn 0.981 2.14 1.2 0.70", "119 In2Zn2 0.985 2.00 0.5 0.87", "120 In2SnZn 0.982 1.96 0.7 1.10", "121 In3Zn 0.994 1.68 0.3 0.71", "123 In2Zn2 0.975 2.17 1.4 0.20", "124 InSn2Zn 1.013 1.55 0.5 1.99", "125 SnZn2 1.008 1.59 0.4 0.33", "126 InSnZn2 1.036 1.40 1.2 0.54", "127 In3Zn 0.965 2.51 1.1 0.75", "129 Sn2Zn 1.003 1.63 0.8 0.31", "130 In2SnZn 0.983 2.26 1.5 0.73", "131 InSn2Zn 0.977 2.25 0.8 1.19", "132 InGaZn2 0.971 2.02 0.7 0.97", "133 In3Zn 0.998 1.62 0.5 1.24", "134 InGa3 0.980 1.99 1.4 0.99", "135 GaZn3 0.967 2.47 1.1 1.09", "136 InGa2Zn 1.058 1.37 1.0 0.61", "137 In3Sn 0.990 1.92 0.6 1.43", "138 InZn3 1.018 1.52 0.6 0.50", "139 InSnZn 0.976 2.21 0.5 0.74", "140 GaSnZn 0.998 1.69 0.2 1.43", "141 InGaSn 0.973 2.25 0.3 0.68", "142 InGa2Zn 0.986 2.01 0.4 1.37", "143 In2Ga 0.967 2.43 0.2 0.62", "144 In3 0.977 2.14 0.4 0.65"], "mean_eV": 0.86, "standard_deviation_eV": 0.35, "mean_by_metals_eV": {"InZn3": "0.30 at 5 sites", "InSnZn": "0.51 at 3 sites", "In2Zn2": "0.65 at 3 sites", "InGaSn": "0.73 at 3 sites", "In2Sn": "0.79 at 5 sites", "InGaSnZn": "0.87 at 5 sites", "In2SnZn": "0.87 at 7 sites", "InGa2Zn": "0.89 at 3 sites", "In3Zn": "0.90 at 5 sites", "InSnZn2": "0.91 at 3 sites", "InGaZn2": "0.92 at 4 sites", "GaSnZn": "1.01 at 4 sites", "In2Ga": "1.04 at 3 sites", "In3Sn": "1.08 at 4 sites", "InSn2Zn": "1.40 at 4 sites"}}, "O_on_which_no_minimum_was_kept": {"In2GaZn": 1, "GaSnZn": 1}, "cell's_gap_eV": {"r²SCAN": 0.99, "HSE06": 2.07, "DD-PBE0": 2.85, "HISS": 2.99, "HSE06, relaxed": 2.17}, "lowest_at_charge_+1": [{"site": "O 114 (InZn3)", "its_metals_in_the_perfect_film_(and_how_many_O_each_has)": "Zn at 2.01 Å (4 O), Zn at 2.06 Å (5 O), Zn at 2.09 Å (4 O), In at 2.12 Å (5 O)", "hydrogen_is": "a hydroxyl", "hydrogen": [{"nearest_O_Å": 0.975, "next_O_Å": 1.95, "between_those_O_Å": 2.91, "nearest_O's_metals": "Zn at 2.10 Å (5 O), Zn at 2.11 Å (5 O), In at 2.25 Å (5 O)", "Bader_charge_e": 0.58}], "H's_wavenumbers_cm⁻¹": [3532, 966, 811], "film's_change": {"furthest_move": "Zn by 0.70 Å", "move_over_0.5_Å": "2 Zn and 2 O", "bonds_broken": "2 Zn–O", "bonds_made": "2 Zn–O"}, "formation_energy_eV": {"r²SCAN": -1.29, "HSE06": -1.1, "DD-PBE0": -0.76, "HISS": -0.71}}, {"site": "O 114 (InZn3)", "its_metals_in_the_perfect_film_(and_how_many_O_each_has)": "Zn at 2.01 Å (4 O), Zn at 2.06 Å (5 O), Zn at 2.09 Å (4 O), In at 2.12 Å (5 O)", "hydrogen_is": "a hydroxyl", "hydrogen": [{"nearest_O_Å": 0.962, "next_O_Å": 2.48, "between_those_O_Å": 2.75, "nearest_O's_metals": "Zn at 2.09 Å (6 O), Zn at 2.09 Å (5 O), In at 2.18 Å (5 O)", "Bader_charge_e": 0.56}], "H's_wavenumbers_cm⁻¹": [3807, 740, 619], "film's_change": {"furthest_move": "Zn by 1.61 Å", "move_over_0.5_Å": "1 Zn and 1 O", "bonds_broken": "2 Zn–O", "bonds_made": "3 Zn–O"}, "formation_energy_eV": {"r²SCAN": -1.16, "HSE06": -0.95, "DD-PBE0": -0.62, "HISS": -0.52, "HSE06, relaxed": -0.91}}], "lowest_H⁻_at_charge_−1,_from_147_starts": [{"hydrogen_is": "H on metal", "hydrogen": [{"nearest_O_Å": 2.512, "its_metals": "Zn at 1.70 Å (4 O), In at 1.84 Å (5 O)", "Bader_charge_e": -0.43}], "H's_wavenumbers_cm⁻¹": [1733, 726, 562], "film's_change": {"furthest_move": "O by 0.80 Å", "move_over_0.5_Å": "1 O", "bonds_made": "1 In–O"}, "atoms_within_3.5_Å_xyz": "H 0.00 0.00 0.00; Zn 0.78 -0.35 1.46; In -0.40 0.72 -1.64; O -2.27 0.84 -0.65; O 2.52 0.02 0.43; O 0.57 -2.30 1.16; O 1.60 0.77 -2.24; O -0.53 2.83 -0.12; O 0.15 1.59 2.40; O -2.17 -2.18 -0.59; O -2.11 -1.24 1.98; O 0.14 -2.40 -2.19; Ga 0.71 2.94 1.23; Ga -2.29 2.44 0.18; In -3.32 -0.65 0.25; Zn 3.02 -0.57 -1.44; O -1.61 -0.42 -3.02; Sn -1.37 -2.96 1.14"}, {"hydrogen_is": "H on metal", "hydrogen": [{"nearest_O_Å": 2.465, "its_metals": "Ga at 1.65 Å (4 O)", "Bader_charge_e": -0.47}], "H's_wavenumbers_cm⁻¹": [1554, 882, 636], "film's_change": {"furthest_move": "O by 0.56 Å", "move_over_0.5_Å": "1 O and 1 Zn", "bonds_made": "1 Zn–O"}}], "level_(+1/−1)_with_H⁻_alone_at_−1,_from_the_conduction_edge_eV": {"r²SCAN": 1.37, "HSE06": 1.25, "DD-PBE0": 0.91, "HISS": 0.86, "HSE06, relaxed": 1.2}, "methods_agree_on_its_sign": true, "lowest_hydroxyls_beside_two_trapped_electrons_at_charge_−1,_from_385_starts": [{"hydrogen_is": "a hydroxyl", "hydrogen": [{"nearest_O_Å": 0.974, "next_O_Å": 2.17, "between_those_O_Å": 3.03, "nearest_O's_metals": "Zn at 1.96 Å (4 O), Zn at 1.99 Å (4 O), In at 2.36 Å (6 O)", "Bader_charge_e": 0.58}], "trapped_electrons": {"of_the_highest_filled_level": "Sn with 5 O has 24% (and gains 0.88 e)"}, "H's_wavenumbers_cm⁻¹": [3578, 853, 818], "film's_change": {"furthest_move": "O by 1.02 Å", "move_over_0.5_Å": "1 O and 2 Zn", "bonds_broken": "2 In–O, 1 Sn–O and 3 Zn–O", "bonds_made": "3 In–O and 2 Zn–O"}, "formation_energy_eV": {"r²SCAN": 0.62, "HSE06": 0.44, "DD-PBE0": 0.11, "HISS": 0.1, "HSE06, relaxed": 0.37}, "notes": ["Here, in r²SCAN and HSE06, the highest filled level lies over the conduction edge or within 0.3 eV of it, so in a larger cell the band may take its electrons."]}, {"hydrogen_is": "a hydroxyl", "hydrogen": [{"nearest_O_Å": 0.974, "next_O_Å": 1.82, "between_those_O_Å": 2.62, "nearest_O's_metals": "Ga at 2.05 Å (5 O), Zn at 2.20 Å (4 O), In at 2.32 Å (6 O)", "Bader_charge_e": 0.59}], "trapped_electrons": {"of_the_highest_filled_level": "In with 3 O has 20% (and gains 0.59 e), Zn with 3 O has 17% (and gains 0.42 e)", "closest_of_those_metals": "In–Zn at 2.62 Å, against 3.35 in the perfect film"}, "H's_wavenumbers_cm⁻¹": [3519, 965, 632], "film's_change": {"furthest_move": "O by 2.36 Å", "move_over_0.5_Å": "3 O, 2 Zn and 1 In", "bonds_broken": "3 In–O and 4 Zn–O", "bonds_made": "1 In–O, 1 Ga–O and 2 Zn–O"}, "formation_energy_eV": {"r²SCAN": 0.85, "HSE06": 0.75, "DD-PBE0": 0.41, "HISS": 0.49, "HSE06, relaxed": 0.71}, "notes": ["Here, in r²SCAN, the highest filled level lies over the conduction edge or within 0.3 eV of it, so in a larger cell the band may take its electrons.", "The film doesn't go back once this form is undone, but in r²SCAN stays 1.15 eV over where it began, which could hide a gain of its own."]}, {"hydrogen_is": "a hydroxyl", "hydrogen": [{"nearest_O_Å": 1.009, "next_O_Å": 1.57, "between_those_O_Å": 2.54, "nearest_O's_metals": "Zn at 2.02 Å (4 O), Zn at 2.03 Å (5 O), In at 2.29 Å (5 O)", "Bader_charge_e": 0.62}], "H's_wavenumbers_cm⁻¹": [2884, 1168, 975], "film's_change": {"furthest_move": "O by 1.64 Å", "move_over_0.5_Å": "3 O and 1 Zn", "bonds_broken": "1 In–O, 1 Ga–O, 2 Sn–O and 1 Zn–O", "bonds_made": "3 In–O"}, "atoms_within_3.5_Å_xyz": "H 0.00 0.00 0.00; O -0.31 0.55 -0.78; O 0.65 -1.16 0.83; Zn 0.83 -0.74 -1.83; Zn 0.15 -0.12 2.34; O -0.17 1.73 1.69; Zn -0.34 2.50 -0.21; In -2.59 0.53 -0.56; O -2.36 -1.13 0.70; O 0.03 -2.58 -1.28; O 2.65 -0.03 -1.33; O 2.66 1.64 0.91; Sn 0.75 -3.12 0.92; Sn -2.09 -2.57 -0.68; O -2.46 -1.03 -2.10; O -2.23 2.63 -0.50", "formation_energy_eV": {"r²SCAN": 0.85, "HSE06": 0.54, "DD-PBE0": 0.19, "HISS": 0.12, "HSE06, relaxed": 0.48}}], "that_level_with_the_lower_of_H⁻_and_a_hydroxyl_beside_two_trapped_electrons_eV": {"r²SCAN": 0.95, "HSE06": 0.77, "DD-PBE0": 0.44, "HISS": 0.4, "HSE06, relaxed": 0.71}, "methods_agree_on_that_one's_sign": true, "note_on_it": "In r²SCAN and HSE06 it rests on a shallow trap, whose electrons the band may take in a larger cell.", "notes": ["The defect was undone at 59 minima of charge +1, and the film gained under 0.05 eV at each."], "run_times": ["rough r²SCAN relaxations of a search, in our DFT code, 171 runs (145 to 146 atoms): 104 to 2,126 s each on 4 vCPUs (AMD EPYC, AMD EPYC 9755, Intel Xeon).", "r²SCAN single points at the search's sites, with the search for lower states, in our DFT code, 4 runs (146 atoms): 41 to 85 s each on one H100.", "r²SCAN relaxation and single point, in our DFT code, 13 runs (145 to 146 atoms): 115 to 506 s each on 8 vCPUs (AMD EPYC, AMD EPYC 9755, Intel Xeon).", "single points in HSE06, DD-PBE0, HISS, with the search for lower states, in our DFT code, 25 runs (145 to 146 atoms): 36 to 62 s each on one H100.", "HSE06 relaxation and single point, in our DFT code, 12 runs (145 to 146 atoms): 21 to 38 s each on one H100.", "single points in r²SCAN, HSE06, DD-PBE0, HISS, with the search for lower states, in our DFT code (145 atoms): 93 s on one H100.", "single points in HSE06, with the search for lower states, in our DFT code (145 atoms): 31 s on one H100.", "the whole cell's rough r²SCAN force constants, by finite differences, in our DFT code, 18 runs (146 atoms): 105 to 238 s each on one H100.", "r²SCAN saddle search and single point, in our DFT code, 13 runs (146 atoms): 137 to 546 s each on 8 vCPUs (AMD EPYC, AMD EPYC 9755, Intel Xeon).", "HSE06 saddle search and single point, in our DFT code, 12 runs (146 atoms): 26 to 41 s each on one H100.", "the whole cell's rough r²SCAN force constants, by finite differences, in our DFT code (146 atoms): 2,327 s on 16 vCPUs (AMD EPYC 9755).", "the molecule H₂ in each method, in our DFT code (2 atoms): 61 s on one H200.", "r²SCAN force constants by finite differences, in our DFT code, 11 runs (146 atoms): 149 to 978 s each on 8 vCPUs (AMD EPYC, Intel Xeon)."]}